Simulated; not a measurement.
{"formula": "HfTi2Bi", "space_group": "P4/mmm", "property": "altermagnetism and spin splitting", "method": {"name": "r²SCAN", "program": "dft", "known_error": "Its classing of a given order agreed with a second analysis for all 137 antiferromagnets in our tests, so it is as sure as the calculated order and structure."}, "notes": ["The values leave out spin–orbit coupling.", "The remaining notes are on the crystal's structure and ground state.", "r²SCAN can give a metal moments that are too large, or that the real one lacks, and can choose the wrong order."], "structure": {"cell": {"a": 4.579, "c": 3.819}, "sites": [["Hf", "1a", 0, 0, 0], ["Ti", "2e", 0, 0.5, 0.5], ["Bi", "1c", 0.5, 0.5, 0]], "relaxed_in": "r²SCAN", "starting_structure": "a calculated one from the Alexandria database"}, "values": {"is_altermagnet": false, "largest_spin_moment_within_a_sphere_μB": 1.06, "best_other_order_less_best_altermagnet_meV_per_magnetic_atom": -80}, "ground_state": {"method": "r²SCAN", "program": "dft", "energy_above_hull_meV_per_atom": 63, "magnetic_order": "antiferromagnetic"}, "notes_on_the_results": {"notes": ["In the calculated order, spins are opposed in all of the Ti–Ti pairs at 3.24 Å and in all at 3.82 Å. The real crystal's pattern can be another.", "It isn't an altermagnet, since a translation takes one spin's atoms to the other's, which makes the two spins' bands the same at every k-point. Of the orders that were searched, the best altermagnet lies 80 meV per Ti higher. That compares the best order of each sort on the structure and k-points of the search's rougher runs, and so leaves out what each gains by relaxing."]}}